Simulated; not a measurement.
{"series": "The residual resistivity of amorphous Ru–Al–O with about 25 at.% O", "what_changes": "the share of Al, in place of Ru", "about": "These values are gathered from the members' own records, and the series may have further members that aren't given here. A pair of members is compared in the methods that have both. The methods disagree on it if two put it in opposite orders, each by more than any stated margin, and it's otherwise too close to tell if one is within that margin. Signs are counted likewise. A percentage is null where the mean size is within the margin. Agreement between methods doesn't show that they're right.", "quantities": [{"quantity": "the residual resistivity, in µΩ·cm", "methods_and_checks": ["The Kubo–Greenwood formula on plane-wave DFT in VASP, with our own extrapolation from an added scattering rate η to none, in three glasses of about 140 atoms that a learned potential quenched, with their atoms at rest after relaxations by a learned potential and then PBEsol. The cells' scatter leaves a value unsure by several per cent or more, in all the methods alike, so close members' order is unsure. We haven't tested the size of the glass's cell, or the speed of its quench. This method missed its lab check on glasses. r²SCAN (or PBEsol, for one with moments) was off by a factor of 1.5 on average, where our limit for passing is 1.35, against the measured resistivities of 14 amorphous alloys of transition metals with Si, Al or N. It was too low for 12 of them, and sevenfold too low for the richest in Si. It also put two of Ti with Si in the wrong order, among three pairs that differ only in composition. All were of two elements, only one had N, and none had Cu, Ru, Rh, Ir, B, C, O or two transition metals."], "members": [{"member": "15.0 at.% Al", "note": "Its elements have begun to part, on the scale of the whole cell, so the value may depend on the cell's size.", "r²SCAN": 195.0, "PBEsol": 189.0, "LDA": 188.0}, {"member": "45.0 at.% Al", "note": "Above about 300 µΩ·cm, localisation and the functionals' too small gaps matter, so the true value may be far higher. Its elements have begun to part, on the scale of the whole cell, so the value may depend on the cell's size.", "r²SCAN": 435.0, "PBEsol": 407.0, "LDA": 403.0}], "agreement": {"margin": 10.0, "all methods": {"on_each_member's_sign": {"agree": 2, "disagree": 0}, "on_each_pair's_order": {"agree": 1, "disagree": 0}}, "PBEsol against r²SCAN": {"on_each_member's_sign": {"agree": 2, "disagree": 0}, "on_each_pair's_order": {"agree": 1, "disagree": 0}, "mean_difference": -17.0, "mean_absolute_difference_as_percent_of_the_mean_size": 5.4, "mean_absolute_difference_in_changes_between_members_as_percent_of_their_mean_size": 9.2}, "LDA against r²SCAN": {"on_each_member's_sign": {"agree": 2, "disagree": 0}, "on_each_pair's_order": {"agree": 1, "disagree": 0}, "mean_difference": -19.5, "mean_absolute_difference_as_percent_of_the_mean_size": 6.2, "mean_absolute_difference_in_changes_between_members_as_percent_of_their_mean_size": 10.4}}}]}